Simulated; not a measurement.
{"series": "Zn on Al in GaAlAs₂", "what_changes": "the dopant's concentration, and with it the shape of its ordered array", "about": "These values are gathered from the members' own records, and the series may have further members that aren't given here. A pair of members is compared in the methods that have both. The methods disagree on it if two put it in opposite orders, each by more than any stated margin, and it's otherwise too close to tell if one is within that margin. Signs are counted likewise. A percentage is null where the mean size is within the margin. Agreement between methods doesn't show that they're right.", "quantities": [{"quantity": "free electrons for each dopant, with holes negative", "methods_and_checks": ["Plane-wave PAW calculations in VASP 6.6.1 (our patched build) of ordered supercells with the undoped lattice, on r²SCAN's structures (with rVV10 in a layered host), with no spin–orbit coupling. Our own script unfolds their bands onto the host's."], "members": [{"member": "3.12% of the Al sites (3.4×10²⁰ cm⁻³)", "r²SCAN": -1.0, "TASK": -1.0, "LAK": -1.0}, {"member": "6.25% of the Al sites (6.8×10²⁰ cm⁻³)", "HSE06": -1.0, "r²SCAN": -1.0, "TASK": -1.0, "LAK": -1.0}, {"member": "12.5% of the Al sites (1.4×10²¹ cm⁻³)", "HSE06": -1.0, "r²SCAN": -1.0, "TASK": -1.0, "LAK": -1.0}], "agreement": {"margin": 0.15, "all methods": {"on_each_member's_sign": {"agree": 3, "disagree": 0}, "on_each_pair's_order": {"agree": 0, "disagree": 0, "too_close_to_tell": 3}}, "TASK against r²SCAN": {"on_each_member's_sign": {"agree": 3, "disagree": 0}, "on_each_pair's_order": {"agree": 0, "disagree": 0, "too_close_to_tell": 3}, "mean_difference": 0.0, "mean_absolute_difference_as_percent_of_the_mean_size": 0.0, "mean_absolute_difference_in_changes_between_members_as_percent_of_their_mean_size": null}, "LAK against r²SCAN": {"on_each_member's_sign": {"agree": 3, "disagree": 0}, "on_each_pair's_order": {"agree": 0, "disagree": 0, "too_close_to_tell": 3}, "mean_difference": 0.0, "mean_absolute_difference_as_percent_of_the_mean_size": 0.0, "mean_absolute_difference_in_changes_between_members_as_percent_of_their_mean_size": null}, "HSE06 against r²SCAN": {"on_each_member's_sign": {"agree": 2, "disagree": 0}, "on_each_pair's_order": {"agree": 0, "disagree": 0, "too_close_to_tell": 1}, "mean_difference": 0.0, "mean_absolute_difference_as_percent_of_the_mean_size": 0.0, "mean_absolute_difference_in_changes_between_members_as_percent_of_their_mean_size": null}}}, {"quantity": "the change in the gap between the host's band edges, at the undoped lattice, in eV", "methods_and_checks": ["Plane-wave PAW calculations in VASP 6.6.1 (our patched build) of ordered supercells with the undoped lattice, on r²SCAN's structures (with rVV10 in a layered host), with no spin–orbit coupling. Our own script unfolds their bands onto the host's. None of these functionals has the carriers' dynamical screening, which narrows a real doped crystal's gap, and only the hybrid has part of their exchange. The gap's narrowing by carriers missed our check: for Si in β-Ga₂O₃ and Zn in GaAs, HSE06 gave only about 12% of that inferred from measurements, and the meta-GGAs about 5%. For 11 isovalent dopants in tetrahedral hosts and In₂O₃, HSE06's change of gap, with the lattice free, always had the measured sign, and a median error of 0.02 eV, or 18% (15 to 34% in the meta-GGAs). It missed our check on the differences between one host's dopants. The array's shape matters. For 147 dopants in two shapes of cell, scaled to one concentration, r²SCAN's change of gap differed by a median of 0.012 eV (28% of it), and for one in ten by over 0.04 eV, or more than its own size. The edges are the host's own, at Γ and at R, and each is the mean of any states that the dopant splits, at one k-point of the cell. Its own states, a split-off one or another valley may lie further into the gap."], "members": [{"member": "3.12% of the Al sites (3.4×10²⁰ cm⁻³)", "r²SCAN": -0.044, "TASK": -0.048, "LAK": -0.051}, {"member": "6.25% of the Al sites (6.8×10²⁰ cm⁻³)", "HSE06": -0.081, "r²SCAN": -0.054, "TASK": -0.061, "LAK": -0.065}, {"member": "12.5% of the Al sites (1.4×10²¹ cm⁻³)", "HSE06": -0.102, "r²SCAN": -0.084, "TASK": -0.092, "LAK": -0.1}], "agreement": {"margin": 0.01, "all methods": {"on_each_member's_sign": {"agree": 3, "disagree": 0}, "on_each_pair's_order": {"agree": 2, "disagree": 0, "too_close_to_tell": 1}}, "TASK against r²SCAN": {"on_each_member's_sign": {"agree": 3, "disagree": 0}, "on_each_pair's_order": {"agree": 2, "disagree": 0, "too_close_to_tell": 1}, "mean_difference": -0.00633, "mean_absolute_difference_as_percent_of_the_mean_size": 10.4, "mean_absolute_difference_in_changes_between_members_as_percent_of_their_mean_size": 10.0}, "LAK against r²SCAN": {"on_each_member's_sign": {"agree": 3, "disagree": 0}, "on_each_pair's_order": {"agree": 2, "disagree": 0, "too_close_to_tell": 1}, "mean_difference": -0.0113, "mean_absolute_difference_as_percent_of_the_mean_size": 18.7, "mean_absolute_difference_in_changes_between_members_as_percent_of_their_mean_size": 22.5}, "HSE06 against r²SCAN": {"on_each_member's_sign": {"agree": 2, "disagree": 0}, "on_each_pair's_order": {"agree": 1, "disagree": 0}, "mean_difference": -0.0225, "mean_absolute_difference_as_percent_of_the_mean_size": 32.6, "mean_absolute_difference_in_changes_between_members_as_percent_of_their_mean_size": 30.0}}}, {"quantity": "the change in the gap once the lattice is free, in eV", "methods_and_checks": ["Plane-wave PAW calculations in VASP 6.6.1 (our patched build) of ordered supercells with the undoped lattice, on r²SCAN's structures (with rVV10 in a layered host), with no spin–orbit coupling. Our own script unfolds their bands onto the host's. None of these functionals has the carriers' dynamical screening, which narrows a real doped crystal's gap, and only the hybrid has part of their exchange. The gap's narrowing by carriers missed our check: for Si in β-Ga₂O₃ and Zn in GaAs, HSE06 gave only about 12% of that inferred from measurements, and the meta-GGAs about 5%. For 11 isovalent dopants in tetrahedral hosts and In₂O₃, HSE06's change of gap, with the lattice free, always had the measured sign, and a median error of 0.02 eV, or 18% (15 to 34% in the meta-GGAs). It missed our check on the differences between one host's dopants. The array's shape matters. For 147 dopants in two shapes of cell, scaled to one concentration, r²SCAN's change of gap differed by a median of 0.012 eV (28% of it), and for one in ten by over 0.04 eV, or more than its own size. The edges are the host's own, at Γ and at R, and each is the mean of any states that the dopant splits, at one k-point of the cell. Its own states, a split-off one or another valley may lie further into the gap. To that is added the undoped host's change of gap, in r²SCAN, under the strain that would free the doped cell."], "members": [{"member": "3.12% of the Al sites (3.4×10²⁰ cm⁻³)", "r²SCAN": -0.044, "TASK": -0.048, "LAK": -0.051}, {"member": "6.25% of the Al sites (6.8×10²⁰ cm⁻³)", "HSE06": -0.08, "r²SCAN": -0.053, "TASK": -0.06, "LAK": -0.064}, {"member": "12.5% of the Al sites (1.4×10²¹ cm⁻³)", "HSE06": -0.097, "r²SCAN": -0.08, "TASK": -0.088, "LAK": -0.096}], "agreement": {"margin": 0.01, "all methods": {"on_each_member's_sign": {"agree": 3, "disagree": 0}, "on_each_pair's_order": {"agree": 2, "disagree": 0, "too_close_to_tell": 1}}, "TASK against r²SCAN": {"on_each_member's_sign": {"agree": 3, "disagree": 0}, "on_each_pair's_order": {"agree": 2, "disagree": 0, "too_close_to_tell": 1}, "mean_difference": -0.00633, "mean_absolute_difference_as_percent_of_the_mean_size": 10.7, "mean_absolute_difference_in_changes_between_members_as_percent_of_their_mean_size": 11.1}, "LAK against r²SCAN": {"on_each_member's_sign": {"agree": 3, "disagree": 0}, "on_each_pair's_order": {"agree": 2, "disagree": 0, "too_close_to_tell": 1}, "mean_difference": -0.0113, "mean_absolute_difference_as_percent_of_the_mean_size": 19.2, "mean_absolute_difference_in_changes_between_members_as_percent_of_their_mean_size": 25.0}, "HSE06 against r²SCAN": {"on_each_member's_sign": {"agree": 2, "disagree": 0}, "on_each_pair's_order": {"agree": 1, "disagree": 0}, "mean_difference": -0.022, "mean_absolute_difference_as_percent_of_the_mean_size": 33.1, "mean_absolute_difference_in_changes_between_members_as_percent_of_their_mean_size": 37.0}}}, {"quantity": "the Fermi level's depth into the valence band, in eV", "methods_and_checks": ["Plane-wave PAW calculations in VASP 6.6.1 (our patched build) of ordered supercells with the undoped lattice, on r²SCAN's structures (with rVV10 in a layered host), with no spin–orbit coupling. Our own script unfolds their bands onto the host's. The rise of the absorption edge, or of the Fermi level over the valence edge, missed our check: for 10 donors in oxides and GaN, HSE06's was always above the measured one, by a median of 0.24 eV, or 82%, and the meta-GGAs' by 0.23 to 0.29 eV. It had the right order in 39 of the 41 pairs of one lab's samples that differ by over 0.05 eV. Between two shapes of cell, for 120 donors and acceptors in r²SCAN, the dopant's effect on the Fermi level differed by a median of 0.006 eV (2% of its depth), and for one in ten by over 0.04 eV (9%). Its effect on the mass differed by under 4% of the mass for nine in ten."], "members": [{"member": "3.12% of the Al sites (3.4×10²⁰ cm⁻³)", "r²SCAN": 0.118, "TASK": 0.121, "LAK": 0.116}, {"member": "6.25% of the Al sites (6.8×10²⁰ cm⁻³)", "HSE06": 0.193, "r²SCAN": 0.179, "TASK": 0.183, "LAK": 0.176}, {"member": "12.5% of the Al sites (1.4×10²¹ cm⁻³)", "HSE06": 0.271, "r²SCAN": 0.262, "TASK": 0.267, "LAK": 0.257}], "agreement": {"margin": 0.03, "all methods": {"on_each_member's_sign": {"agree": 3, "disagree": 0}, "on_each_pair's_order": {"agree": 3, "disagree": 0}}, "TASK against r²SCAN": {"on_each_member's_sign": {"agree": 3, "disagree": 0}, "on_each_pair's_order": {"agree": 3, "disagree": 0}, "mean_difference": 0.004, "mean_absolute_difference_as_percent_of_the_mean_size": 2.1, "mean_absolute_difference_in_changes_between_members_as_percent_of_their_mean_size": 1.4}, "LAK against r²SCAN": {"on_each_member's_sign": {"agree": 3, "disagree": 0}, "on_each_pair's_order": {"agree": 3, "disagree": 0}, "mean_difference": -0.00333, "mean_absolute_difference_as_percent_of_the_mean_size": 1.8, "mean_absolute_difference_in_changes_between_members_as_percent_of_their_mean_size": 2.1}, "HSE06 against r²SCAN": {"on_each_member's_sign": {"agree": 2, "disagree": 0}, "on_each_pair's_order": {"agree": 1, "disagree": 0}, "mean_difference": 0.0115, "mean_absolute_difference_as_percent_of_the_mean_size": 5.2, "mean_absolute_difference_in_changes_between_members_as_percent_of_their_mean_size": 6.0}}}, {"quantity": "the holes' optical mass, in free electron masses", "methods_and_checks": ["Plane-wave PAW calculations in VASP 6.6.1 (our patched build) of ordered supercells with the undoped lattice, on r²SCAN's structures (with rVV10 in a layered host), with no spin–orbit coupling. Our own script unfolds their bands onto the host's. The masses missed our check against measured plasma energies: for 10 pairs of host and dopant, HSE06's median error was 32%, and the meta-GGAs' 19 to 34%. In HSE06, Mo in In₂O₃ got no mass, and counts as a miss. P in Ge was within 1%, Sn in In₂O₃ about 10% too light, C in GaAs 45% too heavy, and Nb in SrTiO₃ 65% too light. Two labs' masses for Al in ZnO themselves differ by a factor of 1.8. Between two shapes of cell, for 120 donors and acceptors in r²SCAN, the dopant's effect on the Fermi level differed by a median of 0.006 eV (2% of its depth), and for one in ten by over 0.04 eV (9%). Its effect on the mass differed by under 4% of the mass for nine in ten."], "members": [{"member": "3.12% of the Al sites (3.4×10²⁰ cm⁻³)", "r²SCAN": 0.478, "TASK": 0.478, "LAK": 0.5}, {"member": "6.25% of the Al sites (6.8×10²⁰ cm⁻³)", "HSE06": 0.465, "r²SCAN": 0.484, "TASK": 0.481, "LAK": 0.501}, {"member": "12.5% of the Al sites (1.4×10²¹ cm⁻³)", "HSE06": 0.481, "r²SCAN": 0.502, "TASK": 0.496, "LAK": 0.519}], "agreement": {"margin": 0.04, "all methods": {"on_each_member's_sign": {"agree": 3, "disagree": 0}, "on_each_pair's_order": {"agree": 0, "disagree": 0, "too_close_to_tell": 3}}, "TASK against r²SCAN": {"on_each_member's_sign": {"agree": 3, "disagree": 0}, "on_each_pair's_order": {"agree": 0, "disagree": 0, "too_close_to_tell": 3}, "mean_difference": -0.003, "mean_absolute_difference_as_percent_of_the_mean_size": 0.6, "mean_absolute_difference_in_changes_between_members_as_percent_of_their_mean_size": null}, "LAK against r²SCAN": {"on_each_member's_sign": {"agree": 3, "disagree": 0}, "on_each_pair's_order": {"agree": 0, "disagree": 0, "too_close_to_tell": 3}, "mean_difference": 0.0187, "mean_absolute_difference_as_percent_of_the_mean_size": 3.8, "mean_absolute_difference_in_changes_between_members_as_percent_of_their_mean_size": null}, "HSE06 against r²SCAN": {"on_each_member's_sign": {"agree": 2, "disagree": 0}, "on_each_pair's_order": {"agree": 0, "disagree": 0, "too_close_to_tell": 1}, "mean_difference": -0.02, "mean_absolute_difference_as_percent_of_the_mean_size": 4.1, "mean_absolute_difference_in_changes_between_members_as_percent_of_their_mean_size": null}}}, {"quantity": "the holes' optical mass over that of the undoped host's rigid bands with as many, less one, in %", "methods_and_checks": ["Plane-wave PAW calculations in VASP 6.6.1 (our patched build) of ordered supercells with the undoped lattice, on r²SCAN's structures (with rVV10 in a layered host), with no spin–orbit coupling. Our own script unfolds their bands onto the host's. Between two shapes of cell, for 120 donors and acceptors in r²SCAN, the dopant's effect on the Fermi level differed by a median of 0.006 eV (2% of its depth), and for one in ten by over 0.04 eV (9%). Its effect on the mass differed by under 4% of the mass for nine in ten."], "members": [{"member": "3.12% of the Al sites (3.4×10²⁰ cm⁻³)", "r²SCAN": 4.0, "TASK": 5.0, "LAK": 5.0}, {"member": "6.25% of the Al sites (6.8×10²⁰ cm⁻³)", "HSE06": 0.0, "r²SCAN": 1.0, "TASK": 2.0, "LAK": 2.0}, {"member": "12.5% of the Al sites (1.4×10²¹ cm⁻³)", "HSE06": -2.0, "r²SCAN": -1.0, "TASK": -1.0, "LAK": -1.0}], "agreement": {"margin": 8.0, "all methods": {"on_each_member's_sign": {"agree": 0, "disagree": 0, "too_close_to_tell": 3}, "on_each_pair's_order": {"agree": 0, "disagree": 0, "too_close_to_tell": 3}}, "TASK against r²SCAN": {"on_each_member's_sign": {"agree": 0, "disagree": 0, "too_close_to_tell": 3}, "on_each_pair's_order": {"agree": 0, "disagree": 0, "too_close_to_tell": 3}, "mean_difference": 0.667, "mean_absolute_difference_as_percent_of_the_mean_size": null, "mean_absolute_difference_in_changes_between_members_as_percent_of_their_mean_size": null}, "LAK against r²SCAN": {"on_each_member's_sign": {"agree": 0, "disagree": 0, "too_close_to_tell": 3}, "on_each_pair's_order": {"agree": 0, "disagree": 0, "too_close_to_tell": 3}, "mean_difference": 0.667, "mean_absolute_difference_as_percent_of_the_mean_size": null, "mean_absolute_difference_in_changes_between_members_as_percent_of_their_mean_size": null}, "HSE06 against r²SCAN": {"on_each_member's_sign": {"agree": 0, "disagree": 0, "too_close_to_tell": 2}, "on_each_pair's_order": {"agree": 0, "disagree": 0, "too_close_to_tell": 1}, "mean_difference": -1.0, "mean_absolute_difference_as_percent_of_the_mean_size": null, "mean_absolute_difference_in_changes_between_members_as_percent_of_their_mean_size": null}}}, {"quantity": "the lattice's mean linear strain over the dopants' density, in Å³", "methods_and_checks": ["r²SCAN in VASP 6.6.1 (our patched build): the stress of an ordered supercell, relaxed at the undoped lattice, over the host's stiffness. Against measured lattices, for 17 dopants in Si, Ge, diamond, GaAs, GaSb and two oxides, the median error in the strain over the dopants' density was 0.25 Å³, or 9%, with every sign right, which passed our check. In those oxides, Nb's in SrTiO₃ was 1% too large, and Sn's in In₂O₃ 37% too small. It has no layered host."], "members": [{"member": "3.12% of the Al sites (3.4×10²⁰ cm⁻³)", "r²SCAN": -0.32}, {"member": "6.25% of the Al sites (6.8×10²⁰ cm⁻³)", "r²SCAN": -0.36}, {"member": "12.5% of the Al sites (1.4×10²¹ cm⁻³)", "r²SCAN": -0.41}]}]}